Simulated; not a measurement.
{"series": "surface segregation, as the face changes (dopant: S; crystal: Ge; cover: Cl)", "what_changes": "the face", "about": "These values are gathered from the members' own records, and the series may have further members that aren't given here. A pair of members is compared in the methods that have both. The methods disagree on it if two put it in opposite orders, each by more than any stated margin, and it's otherwise too close to tell if one is within that margin. Signs are counted likewise. A percentage is null where the mean size is within the margin. Agreement between methods doesn't show that they're right.", "quantities": [{"quantity": "the segregation energy from a deep layer to the lowest site in the second outermost layer of the atoms that it replaces, with any cover left in place, in eV", "methods_and_checks": ["Plane-wave PAW DFT on slabs in the DFT code, with no zero-point terms. The structures were relaxed with r²SCAN+rVV10, and any other method is a single point on those. This sort of step missed our check against measurements. Against 6 measured segregation enthalpies on Si(001) and Ge(001), r²SCAN+rVV10 was off by 0.29 eV on average (53% of their mean size), and too low in 4. On the same structures the error was 0.30 eV (53%) in HSE06-D3(BJ), 0.26 eV (47%) in rev-vdW-DF2, 0.28 eV (51%) in RPBE. Of 9 differences over 0.3 eV between those cases, r²SCAN+rVV10 had the right sign in 8, and was off by 0.39 eV (72%) on average. The references are all one laboratory's, from growth that may not have reached equilibrium, and no compound was checked. RPBE has no dispersion term, so can put a state that dispersion binds, as it does a large adsorbed molecule, far too high. The methods' agreement is therefore also counted without it. "], "members": [{"member": "(001)-2×1, in a cell of four dimers", "note": "Its own record lists a doubt.", "r²SCAN+rVV10": -0.56, "HSE06-D3(BJ)": -0.73, "rev-vdW-DF2": -0.46, "RPBE": -0.5}, {"member": "(110)", "note": "Its own record lists a doubt.", "r²SCAN+rVV10": -1.03, "HSE06-D3(BJ)": -1.12, "rev-vdW-DF2": -1.23, "RPBE": -1.34}], "agreement": {"margin": 0.03, "all methods but RPBE": {"on_each_member's_sign": {"agree": 2, "disagree": 0}, "on_each_pair's_order": {"agree": 1, "disagree": 0}}, "all methods": {"on_each_member's_sign": {"agree": 2, "disagree": 0}, "on_each_pair's_order": {"agree": 1, "disagree": 0}}, "HSE06-D3(BJ) against r²SCAN+rVV10": {"on_each_member's_sign": {"agree": 2, "disagree": 0}, "on_each_pair's_order": {"agree": 1, "disagree": 0}, "mean_difference": -0.13, "mean_absolute_difference_as_percent_of_the_mean_size": 16.4, "mean_absolute_difference_in_changes_between_members_as_percent_of_their_mean_size": 17.0}, "rev-vdW-DF2 against r²SCAN+rVV10": {"on_each_member's_sign": {"agree": 2, "disagree": 0}, "on_each_pair's_order": {"agree": 1, "disagree": 0}, "mean_difference": -0.05, "mean_absolute_difference_as_percent_of_the_mean_size": 18.9, "mean_absolute_difference_in_changes_between_members_as_percent_of_their_mean_size": 63.8}, "RPBE against r²SCAN+rVV10": {"on_each_member's_sign": {"agree": 2, "disagree": 0}, "on_each_pair's_order": {"agree": 1, "disagree": 0}, "mean_difference": -0.125, "mean_absolute_difference_as_percent_of_the_mean_size": 23.3, "mean_absolute_difference_in_changes_between_members_as_percent_of_their_mean_size": 78.7}}}, {"quantity": "the segregation energy from a deep layer to a bare top site, whose covering atom goes to the gas as half a molecule, in eV", "methods_and_checks": ["Plane-wave PAW DFT on slabs in the DFT code, with no zero-point terms. The structures were relaxed with r²SCAN+rVV10, and any other method is a single point on those. This sort of step missed our check against measurements. Against 6 measured segregation enthalpies on Si(001) and Ge(001), r²SCAN+rVV10 was off by 0.29 eV on average (53% of their mean size), and too low in 4. On the same structures the error was 0.30 eV (53%) in HSE06-D3(BJ), 0.26 eV (47%) in rev-vdW-DF2, 0.28 eV (51%) in RPBE. Of 9 differences over 0.3 eV between those cases, r²SCAN+rVV10 had the right sign in 8, and was off by 0.39 eV (72%) on average. The references are all one laboratory's, from growth that may not have reached equilibrium, and no compound was checked. RPBE has no dispersion term, so can put a state that dispersion binds, as it does a large adsorbed molecule, far too high. The methods' agreement is therefore also counted without it. "], "members": [{"member": "(001)-2×1, in a cell of four dimers", "note": "Its own record lists a doubt.", "r²SCAN+rVV10": 0.13, "HSE06-D3(BJ)": 0.05, "rev-vdW-DF2": 0.15, "RPBE": -0.19}, {"member": "(110)", "note": "Its own record lists a doubt.", "r²SCAN+rVV10": -0.3, "HSE06-D3(BJ)": -0.52, "rev-vdW-DF2": -0.19, "RPBE": -0.79}], "agreement": {"margin": 0.03, "all methods but RPBE": {"on_each_member's_sign": {"agree": 2, "disagree": 0}, "on_each_pair's_order": {"agree": 1, "disagree": 0}}, "all methods": {"on_each_member's_sign": {"agree": 1, "disagree": 1}, "on_each_pair's_order": {"agree": 1, "disagree": 0}}, "HSE06-D3(BJ) against r²SCAN+rVV10": {"on_each_member's_sign": {"agree": 2, "disagree": 0}, "on_each_pair's_order": {"agree": 1, "disagree": 0}, "mean_difference": -0.15, "mean_absolute_difference_as_percent_of_the_mean_size": 69.8, "mean_absolute_difference_in_changes_between_members_as_percent_of_their_mean_size": 32.6}, "rev-vdW-DF2 against r²SCAN+rVV10": {"on_each_member's_sign": {"agree": 2, "disagree": 0}, "on_each_pair's_order": {"agree": 1, "disagree": 0}, "mean_difference": 0.065, "mean_absolute_difference_as_percent_of_the_mean_size": 30.2, "mean_absolute_difference_in_changes_between_members_as_percent_of_their_mean_size": 20.9}, "RPBE against r²SCAN+rVV10": {"on_each_member's_sign": {"agree": 1, "disagree": 1}, "on_each_pair's_order": {"agree": 1, "disagree": 0}, "mean_difference": -0.405, "mean_absolute_difference_as_percent_of_the_mean_size": 188.4, "mean_absolute_difference_in_changes_between_members_as_percent_of_their_mean_size": 39.5}}}]}